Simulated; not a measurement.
{"material": "amorphous Si₀.₇Sr₀.₃O₁.₇ on GaN", "family": "amorphous insulators on GaN and silicon carbide", "design": {"channel": "GaN", "host": "Si", "guest": "Sr", "share": 0.3, "nitrogen": 0}, "what": "one periodic stack of amorphous Si₀.₇Sr₀.₃O₁.₇ and GaN(0001), with two interfaces", "formula": "Ga120Sr13H18N120O82Si30", "method": "Quenched from the melt with the learned potential PET-MAD, and partly relaxed in r²SCAN with the channel's inner planes held. The barriers use this stack's line-up, HSE06 edges for the channel, and dielectric-dependent PBE0 edges for the vibrating glass. The channel is two mirrored halves, whose backs are capped with hydrogen and face each other across a gap.", "check_against_measurements": {"summary": "Barriers for holes were compared with 18 photoemission values from three groups, mostly of simple oxides on GaN. A change of insulator within one group's values was 0.63 eV off, against 1.03 eV for predicting no change, but among the metal oxides alone it was hardly better than predicting no change. Barriers for electrons failed the same check (1.6 eV off, no better than no change), and oxynitrides, the interface's own dipole and the other properties are unchecked.", "properties": {"barrier for holes": {"bar": "missed, with an error in a change of 0.63 eV, where 0.5 was allowed and predicting no change gives 1.03", "least_change_taken_as_resolved": "0.65 eV"}}, "failed": {"barrier for electrons": "an error in a change of 1.63 eV, against a bar of 0.50 and 1.60 for predicting no change"}}, "known_limit": "Against 12 measured cases on GaN and SiC, ten of this method's conduction edges were within about 0.8 eV, as often high as low. MgO's was about 3 eV too low, and that of an oxide of Al and Ti 1.5 eV too high. So a change in the barrier for electrons between insulators was no better than predicting none.", "caveats": ["By our own rule, a cell is partly crystallised if its cations' strongest Bragg peak is over half a perfect crystal's. Glassy ones have 0.15 to 0.4 of it, and some lie between.", "The hybrid's gaps of these glasses can miss those of real films by about 2 eV either way. Silica's is 9.9 eV against a measured 8.9 (Afanas'ev and Stesmans, 2000), and MgO's barriers on GaN are 2.3 eV for holes and 0.1 for electrons, against a measured 1.2 and 2.8 (Supardan and colleagues, 2019)."], "against_photoemission": "This very pair wasn't compared. In the check's SiO₂ on GaN, the barrier for holes is within 0.1 eV of the median of 2 series of measurements (whose values span 1.2 eV). This design may miss by another amount.", "quench_ps": 13.8, "partly_crystallised": false, "strongest_bragg_peak_of_the_cations": 0.152, "barriers_ev": {"electrons": 3.496, "holes": 1.273}, "r2scan_gap_at_one_k_point_ev": 1.671, "largest_force_left_ev_angstrom": 0.165, "structure_from_learned_potential": {"lattice_angstrom": [[9.567, 5.524, 0.0], [-9.567, 5.524, 0.0], [0.0, 0.0, 48.58]], "sites_fractional": [["Ga", 0.002, 0.4992, 0.581], ["Ga", 0.1589, 0.8215, 0.5779], ["Ga", 0.0149, 0.0041, 0.5752], ["Ga", 0.1671, 0.3383, 0.5745], ["Ga", 0.334, 0.6696, 0.5764], ["Ga", 0.3171, 0.1571, 0.5771], ["Ga", 0.4929, 0.4998, 0.5775], ["Ga", 0.6658, 0.8332, 0.5779], ["Ga", 0.5011, 0.9995, 0.5723], ["Ga", 0.6676, 0.3448, 0.584], ["Ga", 0.8333, 0.6773, 0.5763], ["Ga", 0.8409, 0.1666, 0.5806], ["N", 0.1639, 0.6605, 0.5639], ["N", 0.3301, 0.9946, 0.5658], ["N", 0.1677, 0.1735, 0.5612], ["N", 0.3326, 0.5047, 0.5626], ["N", 0.5041, 0.8367, 0.5623], ["N", 0.4936, 0.3271, 0.5677], ["N", 0.6614, 0.6656, 0.5641], ["N", 0.839, 0.999, 0.5663], ["N", 0.6701, 0.1726, 0.5691], ["N", 0.8334, 0.5042, 0.5673], ["N", 0.004, 0.8361, 0.5622], ["N", 0.9945, 0.332, 0.5636], ["Ga", 0.1654, 0.6646, 0.5243], ["Ga", 0.3312, 0.9986, 0.524], ["Ga", 0.1666, 0.1677, 0.5223], ["Ga", 0.3333, 0.5008, 0.5233], ["Ga", 0.5003, 0.8322, 0.5229], ["Ga", 0.4998, 0.3327, 0.5255], ["Ga", 0.6659, 0.6666, 0.5241], ["Ga", 0.8341, 0.0002, 0.5249], ["Ga", 0.6697, 0.17, 0.5251], ["Ga", 0.8344, 0.5004, 0.5258], ["Ga", 0.0005, 0.8335, 0.5231], ["Ga", 0.9991, 0.3338, 0.5243], ["N", 0.0, 0.5, 0.5109], ["N", 0.1667, 0.8333, 0.5109], ["N", 0.0, 0.0, 0.5109], ["N", 0.1667, 0.3333, 0.5109], ["N", 0.3333, 0.6667, 0.5109], ["N", 0.3333, 0.1667, 0.5109], ["N", 0.5, 0.5, 0.5109], ["N", 0.6667, 0.8333, 0.5109], ["N", 0.5, 0.0, 0.5109], ["N", 0.6667, 0.3333, 0.5109], ["N", 0.8333, 0.6667, 0.5109], ["N", 0.8333, 0.1667, 0.5109], ["Ga", 0.0, 0.5, 0.4706], ["Ga", 0.1667, 0.8333, 0.4706], ["Ga", 0.0, 0.0, 0.4706], ["Ga", 0.1667, 0.3333, 0.4706], ["Ga", 0.3333, 0.6667, 0.4706], ["Ga", 0.3333, 0.1667, 0.4706], ["Ga", 0.5, 0.5, 0.4706], ["Ga", 0.6667, 0.8333, 0.4706], ["Ga", 0.5, 0.0, 0.4706], ["Ga", 0.6667, 0.3333, 0.4706], ["Ga", 0.8333, 0.6667, 0.4706], ["Ga", 0.8333, 0.1667, 0.4706], ["N", 0.1667, 0.6667, 0.4574], ["N", 0.3333, 1.0, 0.4574], ["N", 0.1667, 0.1667, 0.4574], ["N", 0.3333, 0.5, 0.4574], ["N", 0.5, 0.8333, 0.4574], ["N", 0.5, 0.3333, 0.4574], ["N", 0.6667, 0.6667, 0.4574], ["N", 0.8333, 1.0, 0.4574], ["N", 0.6667, 0.1667, 0.4574], ["N", 0.8333, 0.5, 0.4574], ["N", 0.0, 0.8333, 0.4574], ["N", 1.0, 0.3333, 0.4574], ["Ga", 0.1667, 0.6667, 0.4172], ["Ga", 0.3333, 1.0, 0.4172], ["Ga", 0.1667, 0.1667, 0.4172], ["Ga", 0.3333, 0.5, 0.4172], ["Ga", 0.5, 0.8333, 0.4172], ["Ga", 0.5, 0.3333, 0.4172], ["Ga", 0.6667, 0.6667, 0.4172], ["Ga", 0.8333, 1.0, 0.4172], ["Ga", 0.6667, 0.1667, 0.4172], ["Ga", 0.8333, 0.5, 0.4172], ["Ga", 0.0, 0.8333, 0.4172], ["Ga", 1.0, 0.3333, 0.4172], ["N", 0.0, 0.5, 0.404], ["N", 0.1667, 0.8333, 0.404], ["N", 0.0, 0.0, 0.404], ["N", 0.1667, 0.3333, 0.404], ["N", 0.3333, 0.6667, 0.404], ["N", 0.3333, 0.1667, 0.404], ["N", 0.5, 0.5, 0.404], ["N", 0.6667, 0.8333, 0.404], ["N", 0.5, 0.0, 0.404], ["N", 0.6667, 0.3333, 0.404], ["N", 0.8333, 0.6667, 0.404], ["N", 0.8333, 0.1667, 0.404], ["Ga", 0.0, 0.5, 0.3637], ["Ga", 0.1667, 0.8333, 0.3637], ["Ga", 0.0, 0.0, 0.3637], ["Ga", 0.1667, 0.3333, 0.3637], ["Ga", 0.3333, 0.6667, 0.3637], ["Ga", 0.3333, 0.1667, 0.3637], ["Ga", 0.5, 0.5, 0.3637], ["Ga", 0.6667, 0.8333, 0.3637], ["Ga", 0.5, 0.0, 0.3637], ["Ga", 0.6667, 0.3333, 0.3637], ["Ga", 0.8333, 0.6667, 0.3637], ["Ga", 0.8333, 0.1667, 0.3637], ["N", 0.1667, 0.6667, 0.3505], ["N", 0.3333, 1.0, 0.3505], ["N", 0.1667, 0.1667, 0.3505], ["N", 0.3333, 0.5, 0.3505], ["N", 0.5, 0.8333, 0.3505], ["N", 0.5, 0.3333, 0.3505], ["N", 0.6667, 0.6667, 0.3505], ["N", 0.8333, 1.0, 0.3505], ["N", 0.6667, 0.1667, 0.3505], ["N", 0.8333, 0.5, 0.3505], ["N", 0.0, 0.8333, 0.3505], ["N", 1.0, 0.3333, 0.3505], ["H", 0.3333, 1.0, 0.3295], ["H", 0.1667, 0.1667, 0.3295], ["H", 0.3333, 0.5, 0.3295], ["H", 0.5, 0.8333, 0.3295], ["H", 0.6667, 0.6667, 0.3295], ["H", 0.6667, 0.1667, 0.3295], ["H", 0.8333, 0.5, 0.3295], ["H", 0.0, 0.8333, 0.3295], ["H", 1.0, 0.3333, 0.3295], ["Ga", 0.0003, 0.5029, 0.9984], ["Ga", 0.1697, 0.835, 0.0014], ["Ga", 0.0013, 0.9989, 0.0006], ["Ga", 0.1672, 0.3272, 0.9979], ["Ga", 0.3322, 0.6636, 0.0014], ["Ga", 0.3297, 0.1637, 0.9983], ["Ga", 0.4987, 0.4945, 0.0006], ["Ga", 0.6626, 0.8273, 0.9997], ["Ga", 0.5026, 0.0006, 0.003], ["Ga", 0.6662, 0.333, 0.0009], ["Ga", 0.8355, 0.6682, 0.0008], ["Ga", 0.8346, 0.1676, 0.0002], ["N", 0.1667, 0.6647, 0.0135], ["N", 0.3349, 0.0014, 0.0133], ["N", 0.1661, 0.1653, 0.014], ["N", 0.3303, 0.4944, 0.0131], ["N", 0.4997, 0.8313, 0.0139], ["N", 0.4974, 0.3286, 0.0127], ["N", 0.6669, 0.6633, 0.0134], ["N", 0.8301, 0.9968, 0.0119], ["N", 0.67, 0.1687, 0.0147], ["N", 0.8336, 0.4995, 0.0129], ["N", 0.0015, 0.8339, 0.0142], ["N", 0.0033, 0.3363, 0.0113], ["Ga", 0.1665, 0.666, 0.0535], ["Ga", 0.3332, 0.0008, 0.0535], ["Ga", 0.167, 0.1671, 0.0534], ["Ga", 0.3323, 0.4984, 0.0532], ["Ga", 0.5003, 0.8328, 0.0539], ["Ga", 0.4992, 0.3322, 0.0532], ["Ga", 0.6669, 0.6662, 0.0535], ["Ga", 0.8328, 0.9995, 0.053], ["Ga", 0.6677, 0.1675, 0.0541], ["Ga", 0.8338, 0.4999, 0.0533], ["Ga", 0.0002, 0.8337, 0.0538], ["Ga", 0.0014, 0.3345, 0.0525], ["N", 0.0, 0.5, 0.0666], ["N", 0.1667, 0.8333, 0.0666], ["N", 0.0, 0.0, 0.0666], ["N", 0.1667, 0.3333, 0.0666], ["N", 0.3333, 0.6667, 0.0666], ["N", 0.3333, 0.1667, 0.0666], ["N", 0.5, 0.5, 0.0666], ["N", 0.6667, 0.8333, 0.0666], ["N", 0.5, 0.0, 0.0666], ["N", 0.6667, 0.3333, 0.0666], ["N", 0.8333, 0.6667, 0.0666], ["N", 0.8333, 0.1667, 0.0666], ["Ga", 0.0, 0.5, 0.1069], ["Ga", 0.1667, 0.8333, 0.1069], ["Ga", 0.0, 0.0, 0.1069], ["Ga", 0.1667, 0.3333, 0.1069], ["Ga", 0.3333, 0.6667, 0.1069], ["Ga", 0.3333, 0.1667, 0.1069], ["Ga", 0.5, 0.5, 0.1069], ["Ga", 0.6667, 0.8333, 0.1069], ["Ga", 0.5, 0.0, 0.1069], ["Ga", 0.6667, 0.3333, 0.1069], ["Ga", 0.8333, 0.6667, 0.1069], ["Ga", 0.8333, 0.1667, 0.1069], ["N", 0.1667, 0.6667, 0.1201], ["N", 0.3333, 1.0, 0.1201], ["N", 0.1667, 0.1667, 0.1201], ["N", 0.3333, 0.5, 0.1201], ["N", 0.5, 0.8333, 0.1201], ["N", 0.5, 0.3333, 0.1201], ["N", 0.6667, 0.6667, 0.1201], ["N", 0.8333, 1.0, 0.1201], ["N", 0.6667, 0.1667, 0.1201], ["N", 0.8333, 0.5, 0.1201], ["N", 0.0, 0.8333, 0.1201], ["N", 1.0, 0.3333, 0.1201], ["Ga", 0.1667, 0.6667, 0.1604], ["Ga", 0.3333, 1.0, 0.1604], ["Ga", 0.1667, 0.1667, 0.1604], ["Ga", 0.3333, 0.5, 0.1604], ["Ga", 0.5, 0.8333, 0.1604], ["Ga", 0.5, 0.3333, 0.1604], ["Ga", 0.6667, 0.6667, 0.1604], ["Ga", 0.8333, 1.0, 0.1604], ["Ga", 0.6667, 0.1667, 0.1604], ["Ga", 0.8333, 0.5, 0.1604], ["Ga", 0.0, 0.8333, 0.1604], ["Ga", 1.0, 0.3333, 0.1604], ["N", 0.0, 0.5, 0.1736], ["N", 0.1667, 0.8333, 0.1736], ["N", 0.0, 0.0, 0.1736], ["N", 0.1667, 0.3333, 0.1736], ["N", 0.3333, 0.6667, 0.1736], ["N", 0.3333, 0.1667, 0.1736], ["N", 0.5, 0.5, 0.1736], ["N", 0.6667, 0.8333, 0.1736], ["N", 0.5, 0.0, 0.1736], ["N", 0.6667, 0.3333, 0.1736], ["N", 0.8333, 0.6667, 0.1736], ["N", 0.8333, 0.1667, 0.1736], ["Ga", 0.0, 0.5, 0.2138], ["Ga", 0.1667, 0.8333, 0.2138], ["Ga", 0.0, 0.0, 0.2138], ["Ga", 0.1667, 0.3333, 0.2138], ["Ga", 0.3333, 0.6667, 0.2138], ["Ga", 0.3333, 0.1667, 0.2138], ["Ga", 0.5, 0.5, 0.2138], ["Ga", 0.6667, 0.8333, 0.2138], ["Ga", 0.5, 0.0, 0.2138], ["Ga", 0.6667, 0.3333, 0.2138], ["Ga", 0.8333, 0.6667, 0.2138], ["Ga", 0.8333, 0.1667, 0.2138], ["N", 0.1667, 0.6667, 0.227], ["N", 0.3333, 1.0, 0.227], ["N", 0.1667, 0.1667, 0.227], ["N", 0.3333, 0.5, 0.227], ["N", 0.5, 0.8333, 0.227], ["N", 0.5, 0.3333, 0.227], ["N", 0.6667, 0.6667, 0.227], ["N", 0.8333, 1.0, 0.227], ["N", 0.6667, 0.1667, 0.227], ["N", 0.8333, 0.5, 0.227], ["N", 0.0, 0.8333, 0.227], ["N", 1.0, 0.3333, 0.227], ["H", 0.3333, 1.0, 0.248], ["H", 0.1667, 0.1667, 0.248], ["H", 0.3333, 0.5, 0.248], ["H", 0.5, 0.8333, 0.248], ["H", 0.6667, 0.6667, 0.248], ["H", 0.6667, 0.1667, 0.248], ["H", 0.8333, 0.5, 0.248], ["H", 0.0, 0.8333, 0.248], ["H", 1.0, 0.3333, 0.248], ["O", 0.8443, 0.3216, 0.796], ["O", 0.9997, 0.4428, 0.6169], ["O", 0.6876, 0.9456, 0.915], ["O", 0.6796, 0.1543, 0.8311], ["O", 0.5443, 0.416, 0.7213], ["Si", 0.1926, 0.3608, 0.7633], ["O", 0.4447, 0.8862, 0.8116], ["O", 0.9048, 0.6085, 0.8221], ["O", 0.1726, 0.1481, 0.6559], ["Sr", 0.9567, 0.9789, 0.7854], ["Si", 0.4865, 0.6395, 0.9527], ["Si", 0.8714, 0.8674, 0.7195], ["O", 0.359, 0.662, 0.9637], ["O", 0.4619, 0.0415, 0.7394], ["Si", 0.1462, 0.1469, 0.7246], ["O", 0.6251, 0.5602, 0.6533], ["Sr", 0.197, 0.0719, 0.8664], ["Si", 0.3888, 0.9554, 0.6662], ["Si", 0.1262, 0.3543, 0.8272], ["O", 0.172, 0.0509, 0.6056], ["O", 0.7756, 0.9129, 0.7422], ["Sr", 0.3307, 0.7512, 0.8517], ["O", 0.8164, 0.1884, 0.9624], ["O", 0.5329, 0.0251, 0.9655], ["O", 0.4838, 0.6913, 0.6534], ["O", 0.07, 0.6872, 0.7381], ["O", 0.8613, 0.2021, 0.8905], ["Si", 0.4879, 0.803, 0.6311], ["O", 0.9575, 0.5076, 0.8961], ["Sr", 0.6618, 0.413, 0.8062], ["O", 0.9617, 0.2244, 0.8291], ["O", 0.606, 0.5377, 0.7729], ["O", 0.1052, 0.1931, 0.7538], ["O", 0.5807, 0.0193, 0.8765], ["O", 0.1724, 0.7798, 0.8149], ["Si", 0.9636, 0.7423, 0.6297], ["O", 0.6772, 0.6346, 0.9005], ["Sr", 0.4202, 0.8586, 0.9278], ["O", 0.3509, 0.4172, 0.7527], ["O", 0.6327, 0.7794, 0.9621], ["Sr", 0.2629, 0.6732, 0.7207], ["O", 0.4666, 0.2619, 0.7664], ["Si", 0.0144, 0.6915, 0.9519], ["O", 0.5104, 0.7743, 0.729], ["Sr", 0.6579, 0.4021, 0.9111], ["Si", 0.0274, 0.3189, 0.6267], ["Si", 0.3117, 0.8585, 0.7935], ["O", 0.0069, 0.0201, 0.7121], ["O", 0.1343, 0.4517, 0.7508], ["O", 0.8865, 0.1669, 0.6182], ["O", 0.1372, 0.501, 0.8338], ["O", 0.9055, 0.7573, 0.7014], ["Sr", 0.553, 0.7954, 0.7785], ["O", 0.3547, 0.7385, 0.6112], ["O", 0.1982, 0.2725, 0.7025], ["O", 0.3035, 0.9954, 0.7813], ["Sr", 0.8265, 0.946, 0.6494], ["Sr", 0.8383, 0.8557, 0.9277], ["O", 0.4518, 0.6017, 0.8643], ["O", 0.4352, 0.4089, 0.8884], ["O", 0.1611, 0.3258, 0.6116], ["O", 0.1493, 0.2867, 0.9598], ["Si", 0.1798, 0.0272, 0.639], ["O", 0.0139, 0.7358, 0.9195], ["O", 0.0031, 0.5395, 0.9596], ["O", 0.1299, 0.1185, 0.9156], ["Si", 0.5644, 0.1319, 0.8558], ["Sr", 0.0428, 0.554, 0.7813], ["Si", 0.5183, 0.583, 0.8942], ["Si", 0.3979, 0.4307, 0.8555], ["O", 0.4898, 0.5025, 0.9626], ["O", 0.6718, 0.2658, 0.7213], ["O", 0.6576, 0.3082, 0.9627], ["O", 0.6665, 0.3833, 0.6212], ["O", 0.0843, 0.7433, 0.6114], ["O", 0.2976, 0.7464, 0.7711], ["Sr", 0.8882, 0.389, 0.8537], ["Si", 0.9356, 0.6885, 0.7286], ["O", 0.0252, 0.9014, 0.8288], ["O", 0.4833, 0.4099, 0.8327], ["O", 0.8492, 0.7593, 0.6109], ["O", 0.3991, 0.0635, 0.8521], ["O", 0.3151, 0.0146, 0.6443], ["O", 0.648, 0.1623, 0.9208], ["Si", 0.372, 0.1001, 0.7552], ["O", 0.228, 0.7149, 0.8985], ["O", 0.8107, 0.526, 0.7288], ["O", 0.258, 0.0994, 0.7337], ["O", 0.2947, 0.1529, 0.9613], ["Si", 0.8074, 0.1746, 0.8098], ["O", 0.9111, 0.7991, 0.7485], ["Si", 0.6576, 0.8899, 0.7184], ["O", 0.6378, 0.8607, 0.6144], ["Si", 0.1536, 0.1436, 0.9482], ["O", 0.6979, 0.406, 0.6781], ["O", 0.5051, 0.9397, 0.6469], ["O", 0.6616, 0.0324, 0.7092], ["Si", 0.6818, 0.4093, 0.7111], ["O", 0.0127, 0.0112, 0.9629], ["O", 0.7472, 0.8566, 0.6953], ["Si", 0.7149, 0.4816, 0.6486], ["Si", 0.0675, 0.6724, 0.8943], ["O", 0.0313, 0.8886, 0.6477], ["O", 0.065, 0.3117, 0.6596], ["O", 0.2897, 0.8192, 0.6823], ["Si", 0.4978, 0.4182, 0.7534], ["O", 0.8722, 0.6865, 0.9632], ["O", 0.1619, 0.8145, 0.9639], ["O", 0.4837, 0.0926, 0.6855], ["O", 0.4596, 0.5232, 0.6126], ["Si", 0.0298, 0.7589, 0.8317], ["Si", 0.6646, 0.1694, 0.954], ["Si", 0.1977, 0.293, 0.6693], ["O", 0.7744, 0.0323, 0.7953], ["Si", 0.4769, 0.5447, 0.6449], ["O", 0.6411, 0.2894, 0.8684], ["Si", 0.5685, 0.1062, 0.7133], ["Si", 0.7101, 0.0813, 0.8993], ["O", 0.4559, 0.6347, 0.9193], ["Sr", 0.0147, 0.3524, 0.9268], ["O", 0.3481, 0.4225, 0.662], ["O", 0.226, 0.3296, 0.8504], ["O", 0.1861, 0.3479, 0.797], ["O", 0.0669, 0.7512, 0.8652], ["O", 0.8797, 0.6014, 0.6471]]}, "structure_after_r2scan": {"lattice_angstrom": [[9.567, 5.524, 0.0], [-9.567, 5.524, 0.0], [0.0, 0.0, 48.58]], "sites_fractional": [["Ga", 0.0028, 0.4987, 0.581], ["Ga", 0.1598, 0.8229, 0.578], ["Ga", 0.0144, 0.0048, 0.5751], ["Ga", 0.1691, 0.3388, 0.5746], ["Ga", 0.335, 0.6701, 0.5766], ["Ga", 0.3186, 0.1578, 0.5774], ["Ga", 0.495, 0.5009, 0.5778], ["Ga", 0.667, 0.8341, 0.5775], ["Ga", 0.5024, 0.0002, 0.5728], ["Ga", 0.6695, 0.3455, 0.5842], ["Ga", 0.8349, 0.6783, 0.5768], ["Ga", 0.8421, 0.1668, 0.5803], ["N", 0.1651, 0.6614, 0.564], ["N", 0.3315, 0.9953, 0.5656], ["N", 0.1687, 0.1734, 0.5613], ["N", 0.3347, 0.5056, 0.5628], ["N", 0.5045, 0.8372, 0.5624], ["N", 0.4956, 0.3282, 0.5677], ["N", 0.6633, 0.6664, 0.5642], ["N", 0.8394, 0.9997, 0.5657], ["N", 0.6716, 0.1735, 0.5689], ["N", 0.835, 0.5054, 0.5674], ["N", 0.0049, 0.8373, 0.5623], ["N", 0.9964, 0.3326, 0.5635], ["Ga", 0.1656, 0.6646, 0.5245], ["Ga", 0.3314, 0.9986, 0.5241], ["Ga", 0.1667, 0.1678, 0.5225], ["Ga", 0.3336, 0.501, 0.5236], ["Ga", 0.5002, 0.8323, 0.523], ["Ga", 0.5, 0.3328, 0.5257], ["Ga", 0.6661, 0.6666, 0.5242], ["Ga", 0.8343, 0.0004, 0.5248], ["Ga", 0.6699, 0.1702, 0.5253], ["Ga", 0.8345, 0.5006, 0.526], ["Ga", 0.0005, 0.8335, 0.5232], ["Ga", 0.9994, 0.3338, 0.5243], ["N", 0.0, 0.5, 0.5109], ["N", 0.1667, 0.8333, 0.5109], ["N", 0.0, 0.0, 0.5109], ["N", 0.1667, 0.3333, 0.5109], ["N", 0.3333, 0.6667, 0.5109], ["N", 0.3333, 0.1667, 0.5109], ["N", 0.5, 0.5, 0.5109], ["N", 0.6667, 0.8333, 0.5109], ["N", 0.5, 0.0, 0.5109], ["N", 0.6667, 0.3333, 0.5109], ["N", 0.8333, 0.6667, 0.5109], ["N", 0.8333, 0.1667, 0.5109], ["Ga", 0.0, 0.5, 0.4706], ["Ga", 0.1667, 0.8333, 0.4706], ["Ga", 0.0, 0.0, 0.4706], ["Ga", 0.1667, 0.3333, 0.4706], ["Ga", 0.3333, 0.6667, 0.4706], ["Ga", 0.3333, 0.1667, 0.4706], ["Ga", 0.5, 0.5, 0.4706], ["Ga", 0.6667, 0.8333, 0.4706], ["Ga", 0.5, 0.0, 0.4706], ["Ga", 0.6667, 0.3333, 0.4706], ["Ga", 0.8333, 0.6667, 0.4706], ["Ga", 0.8333, 0.1667, 0.4706], ["N", 0.1667, 0.6667, 0.4574], ["N", 0.3333, 1.0, 0.4574], ["N", 0.1667, 0.1667, 0.4574], ["N", 0.3333, 0.5, 0.4574], ["N", 0.5, 0.8333, 0.4574], ["N", 0.5, 0.3333, 0.4574], ["N", 0.6667, 0.6667, 0.4574], ["N", 0.8333, 1.0, 0.4574], ["N", 0.6667, 0.1667, 0.4574], ["N", 0.8333, 0.5, 0.4574], ["N", 0.0, 0.8333, 0.4574], ["N", 1.0, 0.3333, 0.4574], ["Ga", 0.1667, 0.6667, 0.4172], ["Ga", 0.3333, 1.0, 0.4172], ["Ga", 0.1667, 0.1667, 0.4172], ["Ga", 0.3333, 0.5, 0.4172], ["Ga", 0.5, 0.8333, 0.4172], ["Ga", 0.5, 0.3333, 0.4172], ["Ga", 0.6667, 0.6667, 0.4172], ["Ga", 0.8333, 1.0, 0.4172], ["Ga", 0.6667, 0.1667, 0.4172], ["Ga", 0.8333, 0.5, 0.4172], ["Ga", 0.0, 0.8333, 0.4172], ["Ga", 1.0, 0.3333, 0.4172], ["N", 0.0, 0.5, 0.404], ["N", 0.1667, 0.8333, 0.404], ["N", 0.0, 0.0, 0.404], ["N", 0.1667, 0.3333, 0.404], ["N", 0.3333, 0.6667, 0.404], ["N", 0.3333, 0.1667, 0.404], ["N", 0.5, 0.5, 0.404], ["N", 0.6667, 0.8333, 0.404], ["N", 0.5, 0.0, 0.404], ["N", 0.6667, 0.3333, 0.404], ["N", 0.8333, 0.6667, 0.404], ["N", 0.8333, 0.1667, 0.404], ["Ga", 0.0, 0.5, 0.3637], ["Ga", 0.1667, 0.8333, 0.3637], ["Ga", 0.0, 0.0, 0.3637], ["Ga", 0.1667, 0.3333, 0.3637], ["Ga", 0.3333, 0.6667, 0.3637], ["Ga", 0.3333, 0.1667, 0.3637], ["Ga", 0.5, 0.5, 0.3637], ["Ga", 0.6667, 0.8333, 0.3637], ["Ga", 0.5, 0.0, 0.3637], ["Ga", 0.6667, 0.3333, 0.3637], ["Ga", 0.8333, 0.6667, 0.3637], ["Ga", 0.8333, 0.1667, 0.3637], ["N", 0.1667, 0.6667, 0.3505], ["N", 0.3333, 1.0, 0.3505], ["N", 0.1667, 0.1667, 0.3505], ["N", 0.3333, 0.5, 0.3505], ["N", 0.5, 0.8333, 0.3505], ["N", 0.5, 0.3333, 0.3505], ["N", 0.6667, 0.6667, 0.3505], ["N", 0.8333, 1.0, 0.3505], ["N", 0.6667, 0.1667, 0.3505], ["N", 0.8333, 0.5, 0.3505], ["N", 0.0, 0.8333, 0.3505], ["N", 1.0, 0.3333, 0.3505], ["H", 0.3333, 1.0, 0.3295], ["H", 0.1667, 0.1667, 0.3295], ["H", 0.3333, 0.5, 0.3295], ["H", 0.5, 0.8333, 0.3295], ["H", 0.6667, 0.6667, 0.3295], ["H", 0.6667, 0.1667, 0.3295], ["H", 0.8333, 0.5, 0.3295], ["H", 0.0, 0.8333, 0.3295], ["H", 1.0, 0.3333, 0.3295], ["Ga", 0.9995, 0.5044, 0.9982], ["Ga", 0.1689, 0.8359, 0.001], ["Ga", 0.0004, 0.9999, 0.0005], ["Ga", 0.1658, 0.3286, 0.998], ["Ga", 0.3318, 0.6651, 0.0013], ["Ga", 0.3281, 0.1651, 0.998], ["Ga", 0.4979, 0.4962, 0.0004], ["Ga", 0.6624, 0.8288, 0.9995], ["Ga", 0.5024, 0.0025, 0.0021], ["Ga", 0.6655, 0.3349, 0.0008], ["Ga", 0.8347, 0.6694, 0.0006], ["Ga", 0.8341, 0.1692, 0.0001], ["N", 0.1662, 0.666, 0.0133], ["N", 0.3346, 0.0027, 0.0129], ["N", 0.1651, 0.1666, 0.0139], ["N", 0.3298, 0.4958, 0.013], ["N", 0.4997, 0.8336, 0.0136], ["N", 0.4963, 0.33, 0.0126], ["N", 0.6664, 0.6647, 0.0133], ["N", 0.8296, 0.9983, 0.0119], ["N", 0.6691, 0.1698, 0.0145], ["N", 0.8334, 0.5009, 0.0129], ["N", 0.0013, 0.8351, 0.014], ["N", 0.0025, 0.3379, 0.0114], ["Ga", 0.1663, 0.6662, 0.0534], ["Ga", 0.3332, 0.001, 0.0532], ["Ga", 0.1669, 0.1672, 0.0533], ["Ga", 0.3321, 0.4985, 0.0531], ["Ga", 0.5003, 0.8334, 0.0536], ["Ga", 0.4989, 0.3324, 0.053], ["Ga", 0.6668, 0.6663, 0.0534], ["Ga", 0.8327, 0.9996, 0.0529], ["Ga", 0.6674, 0.1674, 0.054], ["Ga", 0.8338, 0.5002, 0.0532], ["Ga", 0.0002, 0.8339, 0.0537], ["Ga", 0.0013, 0.3348, 0.0525], ["N", 0.0, 0.5, 0.0666], ["N", 0.1667, 0.8333, 0.0666], ["N", 0.0, 0.0, 0.0666], ["N", 0.1667, 0.3333, 0.0666], ["N", 0.3333, 0.6667, 0.0666], ["N", 0.3333, 0.1667, 0.0666], ["N", 0.5, 0.5, 0.0666], ["N", 0.6667, 0.8333, 0.0666], ["N", 0.5, 0.0, 0.0666], ["N", 0.6667, 0.3333, 0.0666], ["N", 0.8333, 0.6667, 0.0666], ["N", 0.8333, 0.1667, 0.0666], ["Ga", 0.0, 0.5, 0.1069], ["Ga", 0.1667, 0.8333, 0.1069], ["Ga", 0.0, 0.0, 0.1069], ["Ga", 0.1667, 0.3333, 0.1069], ["Ga", 0.3333, 0.6667, 0.1069], ["Ga", 0.3333, 0.1667, 0.1069], ["Ga", 0.5, 0.5, 0.1069], ["Ga", 0.6667, 0.8333, 0.1069], ["Ga", 0.5, 0.0, 0.1069], ["Ga", 0.6667, 0.3333, 0.1069], ["Ga", 0.8333, 0.6667, 0.1069], ["Ga", 0.8333, 0.1667, 0.1069], ["N", 0.1667, 0.6667, 0.1201], ["N", 0.3333, 1.0, 0.1201], ["N", 0.1667, 0.1667, 0.1201], ["N", 0.3333, 0.5, 0.1201], ["N", 0.5, 0.8333, 0.1201], ["N", 0.5, 0.3333, 0.1201], ["N", 0.6667, 0.6667, 0.1201], ["N", 0.8333, 1.0, 0.1201], ["N", 0.6667, 0.1667, 0.1201], ["N", 0.8333, 0.5, 0.1201], ["N", 0.0, 0.8333, 0.1201], ["N", 1.0, 0.3333, 0.1201], ["Ga", 0.1667, 0.6667, 0.1604], ["Ga", 0.3333, 1.0, 0.1604], ["Ga", 0.1667, 0.1667, 0.1604], ["Ga", 0.3333, 0.5, 0.1604], ["Ga", 0.5, 0.8333, 0.1604], ["Ga", 0.5, 0.3333, 0.1604], ["Ga", 0.6667, 0.6667, 0.1604], ["Ga", 0.8333, 1.0, 0.1604], ["Ga", 0.6667, 0.1667, 0.1604], ["Ga", 0.8333, 0.5, 0.1604], ["Ga", 0.0, 0.8333, 0.1604], ["Ga", 1.0, 0.3333, 0.1604], ["N", 0.0, 0.5, 0.1736], ["N", 0.1667, 0.8333, 0.1736], ["N", 0.0, 0.0, 0.1736], ["N", 0.1667, 0.3333, 0.1736], ["N", 0.3333, 0.6667, 0.1736], ["N", 0.3333, 0.1667, 0.1736], ["N", 0.5, 0.5, 0.1736], ["N", 0.6667, 0.8333, 0.1736], ["N", 0.5, 0.0, 0.1736], ["N", 0.6667, 0.3333, 0.1736], ["N", 0.8333, 0.6667, 0.1736], ["N", 0.8333, 0.1667, 0.1736], ["Ga", 0.0, 0.5, 0.2138], ["Ga", 0.1667, 0.8333, 0.2138], ["Ga", 0.0, 0.0, 0.2138], ["Ga", 0.1667, 0.3333, 0.2138], ["Ga", 0.3333, 0.6667, 0.2138], ["Ga", 0.3333, 0.1667, 0.2138], ["Ga", 0.5, 0.5, 0.2138], ["Ga", 0.6667, 0.8333, 0.2138], ["Ga", 0.5, 0.0, 0.2138], ["Ga", 0.6667, 0.3333, 0.2138], ["Ga", 0.8333, 0.6667, 0.2138], ["Ga", 0.8333, 0.1667, 0.2138], ["N", 0.1667, 0.6667, 0.227], ["N", 0.3333, 1.0, 0.227], ["N", 0.1667, 0.1667, 0.227], ["N", 0.3333, 0.5, 0.227], ["N", 0.5, 0.8333, 0.227], ["N", 0.5, 0.3333, 0.227], ["N", 0.6667, 0.6667, 0.227], ["N", 0.8333, 1.0, 0.227], ["N", 0.6667, 0.1667, 0.227], ["N", 0.8333, 0.5, 0.227], ["N", 0.0, 0.8333, 0.227], ["N", 1.0, 0.3333, 0.227], ["H", 0.3333, 1.0, 0.248], ["H", 0.1667, 0.1667, 0.248], ["H", 0.3333, 0.5, 0.248], ["H", 0.5, 0.8333, 0.248], ["H", 0.6667, 0.6667, 0.248], ["H", 0.6667, 0.1667, 0.248], ["H", 0.8333, 0.5, 0.248], ["H", 0.0, 0.8333, 0.248], ["H", 1.0, 0.3333, 0.248], ["O", 0.829, 0.3169, 0.7964], ["O", 0.9991, 0.4401, 0.6168], ["O", 0.685, 0.9523, 0.915], ["O", 0.6704, 0.1441, 0.8319], ["O", 0.5423, 0.4084, 0.7204], ["Si", 0.1873, 0.352, 0.7629], ["O", 0.4313, 0.8864, 0.8117], ["O", 0.8928, 0.605, 0.823], ["O", 0.1902, 0.1565, 0.6554], ["Sr", 0.9465, 0.9778, 0.7852], ["Si", 0.4861, 0.6431, 0.9526], ["Si", 0.8693, 0.8641, 0.7189], ["O", 0.3591, 0.6664, 0.9636], ["O", 0.4569, 0.0379, 0.7387], ["Si", 0.1405, 0.1413, 0.7232], ["O", 0.6256, 0.5528, 0.6544], ["Sr", 0.1866, 0.0752, 0.8657], ["Si", 0.3949, 0.9551, 0.6659], ["Si", 0.1173, 0.348, 0.8256], ["O", 0.1781, 0.0531, 0.6058], ["O", 0.7786, 0.9148, 0.7421], ["Sr", 0.3149, 0.7467, 0.8508], ["O", 0.8161, 0.1914, 0.9625], ["O", 0.5327, 0.0299, 0.9644], ["O", 0.4995, 0.6982, 0.6533], ["O", 0.07, 0.686, 0.7363], ["O", 0.8579, 0.2021, 0.8884], ["Si", 0.4935, 0.8043, 0.6309], ["O", 0.9453, 0.5054, 0.8953], ["Sr", 0.6491, 0.4116, 0.8069], ["O", 0.9526, 0.2198, 0.8277], ["O", 0.6009, 0.5315, 0.7717], ["O", 0.0977, 0.1857, 0.7524], ["O", 0.5695, 0.0251, 0.878], ["O", 0.158, 0.7766, 0.8138], ["Si", 0.9665, 0.7454, 0.6301], ["O", 0.674, 0.6406, 0.8987], ["Sr", 0.4156, 0.8582, 0.9271], ["O", 0.3447, 0.4091, 0.7516], ["O", 0.6329, 0.7825, 0.9619], ["Sr", 0.2627, 0.6689, 0.7209], ["O", 0.4582, 0.2551, 0.7655], ["Si", 0.0114, 0.6923, 0.9516], ["O", 0.5095, 0.771, 0.731], ["Sr", 0.6696, 0.4146, 0.909], ["Si", 0.0288, 0.3174, 0.6265], ["Si", 0.299, 0.8548, 0.793], ["O", 0.0025, 0.0167, 0.7096], ["O", 0.1288, 0.4457, 0.7519], ["O", 0.8904, 0.1649, 0.6176], ["O", 0.1296, 0.4968, 0.8304], ["O", 0.9015, 0.7524, 0.7006], ["Sr", 0.5414, 0.7929, 0.7801], ["O", 0.3576, 0.7329, 0.6118], ["O", 0.1966, 0.2709, 0.702], ["O", 0.2909, 0.9895, 0.7799], ["Sr", 0.8241, 0.9449, 0.6504], ["Sr", 0.8362, 0.8611, 0.9268], ["O", 0.4403, 0.6061, 0.8646], ["O", 0.4299, 0.413, 0.8874], ["O", 0.1647, 0.3287, 0.6115], ["O", 0.1448, 0.2887, 0.9599], ["Si", 0.1859, 0.029, 0.6391], ["O", 0.0088, 0.7348, 0.9191], ["O", 0.0008, 0.5407, 0.9594], ["O", 0.1233, 0.1223, 0.9156], ["Si", 0.5562, 0.1341, 0.8557], ["Sr", 0.0292, 0.548, 0.78], ["Si", 0.5135, 0.5866, 0.8936], ["Si", 0.3871, 0.4362, 0.855], ["O", 0.4882, 0.5057, 0.9625], ["O", 0.6742, 0.2621, 0.7216], ["O", 0.6584, 0.3131, 0.9628], ["O", 0.6728, 0.3831, 0.6216], ["O", 0.0863, 0.746, 0.6115], ["O", 0.2884, 0.7415, 0.7712], ["Sr", 0.8826, 0.3887, 0.852], ["Si", 0.9343, 0.6867, 0.7279], ["O", 0.013, 0.8983, 0.8293], ["O", 0.4727, 0.4266, 0.8309], ["O", 0.8515, 0.7609, 0.6113], ["O", 0.3912, 0.0693, 0.8519], ["O", 0.3173, 0.0096, 0.644], ["O", 0.6593, 0.179, 0.9204], ["Si", 0.364, 0.0943, 0.7541], ["O", 0.2188, 0.7062, 0.8987], ["O", 0.8086, 0.5242, 0.7297], ["O", 0.252, 0.0932, 0.732], ["O", 0.2904, 0.155, 0.9611], ["Si", 0.7947, 0.1694, 0.8096], ["O", 0.9136, 0.8002, 0.7477], ["Si", 0.6551, 0.8848, 0.7194], ["O", 0.6419, 0.8641, 0.6137], ["Si", 0.1492, 0.1461, 0.9482], ["O", 0.7084, 0.4056, 0.6786], ["O", 0.5112, 0.9429, 0.646], ["O", 0.6566, 0.025, 0.7092], ["Si", 0.6837, 0.4058, 0.7115], ["O", 0.009, 0.0124, 0.9628], ["O", 0.7398, 0.8476, 0.6958], ["Si", 0.7203, 0.4801, 0.6493], ["Si", 0.0601, 0.6693, 0.894], ["O", 0.0347, 0.8935, 0.6478], ["O", 0.0646, 0.306, 0.6592], ["O", 0.2998, 0.8175, 0.6819], ["Si", 0.4927, 0.4115, 0.7523], ["O", 0.8699, 0.6882, 0.963], ["O", 0.1595, 0.8155, 0.9634], ["O", 0.4874, 0.0938, 0.685], ["O", 0.4649, 0.5207, 0.6131], ["Si", 0.0189, 0.7563, 0.8316], ["Si", 0.666, 0.1755, 0.9536], ["Si", 0.2017, 0.2952, 0.6691], ["O", 0.7613, 0.0281, 0.7945], ["Si", 0.4827, 0.5465, 0.6454], ["O", 0.6361, 0.2954, 0.8663], ["Si", 0.5677, 0.1032, 0.7133], ["Si", 0.7072, 0.0867, 0.8987], ["O", 0.4549, 0.6382, 0.9193], ["Sr", 0.0096, 0.3501, 0.9256], ["O", 0.3477, 0.4326, 0.6625], ["O", 0.2153, 0.3302, 0.8505], ["O", 0.1783, 0.3287, 0.7965], ["O", 0.065, 0.749, 0.8647], ["O", 0.8836, 0.6038, 0.6473]]}, "definitions": "The barrier for holes is the channel's valence edge less the insulator's, and that for electrons is the insulator's conduction edge less the channel's. By our own rule, the glass's valence edge passes over one filled level for every 20 anions, which in oxides usually puts it 0.2 to 0.7 eV under the highest, and with nitrogen can put it further. Its conduction edge passes over up to as many empty levels that are spread over fewer than ten atoms.", "run_times": ["r²SCAN and HSE06 on the channel's crystal (4 atoms): 11 s on 16 vCPUs (Intel Xeon).", "melt, quench and vibrations of the glass with PET-MAD, 6 runs (108 atoms): 1,005 to 2,732 s each on 4 vCPUs (AMD EPYC, Intel Xeon).", "r²SCAN relaxation of the glass in the DFT code, 6 runs (108 atoms): 101 to 425 s each on 16 vCPUs (AMD EPYC, Intel Xeon).", "levels of the glass in the DFT code, once with HSE06 and twice with dielectric-dependent PBE0, 6 runs (108 atoms): 180 to 678 s each on 16 vCPUs (AMD EPYC, Intel Xeon).", "melt and quench of the insulator on the channel with PET-MAD, 10 runs (293 atoms): 996 to 2,122 s each on 16 vCPUs (AMD EPYC, Intel Xeon).", "r²SCAN relaxation of the stack in the DFT code, 10 runs (383 atoms): 360 to 861 s each on 16 vCPUs (AMD EPYC, Intel Xeon)."]}